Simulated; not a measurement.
{"material": "amorphous SiO₂/largely crystalline HfO₂ with an oxide layer of 50% B and 50% Sc", "family": "dipole layers between amorphous silica and largely crystalline hafnia", "design": {"dopant": "B", "codopant": "Sc", "share": 50}, "added_cations_1e14_per_cm2": {"B": 3.63, "Sc": 3.63}, "method": "Learned potentials made this structure. NEP89 quenched the two films, and PET-MAD relaxed them, and then, with every mass set to 25 u, melted the middle of the stack at 5000 K, held it at 3200 K for 4.5 ps, cooled it to 1400 K in 9 ps and then to 100 K, and relaxed it. r²SCAN at 500 eV (PAW, Γ point, dipole correction) then relaxed it for up to 12 steps, towards 0.12 eV/Å. Atoms tagged 0 stayed where the potentials put them, and those tagged 2 moved as one body. The undoped stacks' and crystalline oxides' values were calculated beforehand in the DFT code, with the same PAW files. A threshold shift is the vacuum step of a blank, which is the same stack with a layer of HfO₂, less this stack's.", "check_against_measurements": "This method missed its check: for six elements, differences between mean shifts were 0.32 V off, where 0.25 was allowed and predicting no change gives 0.44. That supports a large change's direction, and not its size. The other quantities are unchecked. No measured shift was compared for B. Measured with Sc alone, in other stacks: −0.05 V for a whole film of its oxide, with fixed charge taken out (Adachi et al., ECS Transactions 11(4), 157, 2007).", "limits": "There is no silicon channel, gate metal or fixed charge, and the layer was put at the interface by hand. The potentials have no explicit long-range electrostatics. PET-MAD's energies favour large dipoles more than r²SCAN's do, so it probably exaggerates differences between layers. The slab's free faces can set its gap. The melt's height is fixed by an assumed volume for each oxide, which the added thickness mostly repeats.", "note": "This is one small glass. Its step scatters from glass to glass by 0.6 to 1.2 V, depending on the layer, so only the mean of many is a prediction. A state's shares are as the DFT code divides it among the atoms, and another division would give other shares.", "zero_of_the_shifts": "The blank only adds HfO₂ to HfO₂, which should shift nothing, yet its vacuum step lies 0.26 ± 0.05 V from that of the stack with no layer, for an unknown cause. So the zero of these shifts is unsure by about that much, and those from the blank were mostly more negative than the measured ones. This layer's mean shift is negative from the blank and positive from the stack with no layer, so the calculation doesn't show which way it moves a threshold.", "threshold_shift_of_all_cells_V": {"mean": -0.208, "standard_error": 0.075, "cells": 126, "mean_from_the_stack_with_no_layer": 0.061}, "r2SCAN": {"vacuum_step_hafnia_less_silica_eV": -1.046, "slab_gap_eV": 4.12, "highest_filled_state_shares": {"Si": 0.0, "O": 0.95, "Hf": 0.05, "Sc": 0.0, "B": 0.0}, "lowest_empty_state_shares": {"Si": 0.0, "O": 0.44, "Hf": 0.53, "Sc": 0.03, "B": 0.0}, "threshold_shift_V": -0.581, "largest_force_left_eV_per_angstrom": 0.091, "dopants": {"B": {"effective_coordination_number": 2.99, "oxygen_bond_angstrom": 1.374, "share_of_its_oxygens_on_Si": 0.36, "share_of_its_oxygens_on_Hf": 0.45}, "Sc": {"effective_coordination_number": 5.88, "oxygen_bond_angstrom": 2.156, "share_of_its_oxygens_on_Si": 0.27, "share_of_its_oxygens_on_Hf": 0.91}}, "Si_O_Si_bridges": 41, "oxygens_on_one_Si": 14, "O_O_bonds": 0}, "structure_from_the_learned_potentials": {"cell_angstrom": [10.5, 10.5, 29.0], "elements": "Si Si O O Si O O Si O Si Si Si O O O O Si Si O O O O Si O O O O O Si O Si O O O O O Si O Si O Si O O O O O O O O O Si O Si Si Si Si O Si O O O O O Si Si O O O O O O Si O O O O O O Hf O O O O O Hf O O Hf O Hf O O Hf O O O Hf Hf O Hf Hf O O Hf O O O O Hf Hf O Hf Hf Hf O O O O Hf O O O O O O O Hf O Hf Hf O O Hf O O O O Hf Hf Hf O Hf O O O Sc O B B Sc O O Sc O O Sc B O O O O B O O", "tags": "10011110111001011101001010100101101010011100011111101000111000010011101011221221211222222111112112122221121222212121111222111111212221212121112211111111111111111111", "positions_angstrom": [[7.109, 4.776, 15.771], [10.06, 7.42, 6.494], [2.42, 7.739, 7.632], [3.475, 7.995, 9.976], [8.584, 9.124, 13.352], [10.354, 3.444, 9.088], [6.34, 7.972, 16.076], [6.4, 3.985, 7.04], [5.532, 10.251, 10.84], [2.212, 1.704, 12.066], [7.634, 2.483, 11.557], [7.18, 6.887, 6.188], [9.618, 8.591, 7.546], [2.222, 0.735, 13.339], [2.889, 2.609, 8.556], [0.485, 9.545, 9.954], [3.591, 5.639, 13.496], [8.856, 4.165, 9.23], [6.654, 5.325, 6.098], [10.201, 5.079, 12.269], [2.307, 5.9, 5.837], [6.117, 7.909, 5.457], [4.68, 3.614, 11.639], [0.992, 3.598, 7.03], [4.284, 4.202, 10.17], [8.722, 7.001, 5.628], [10.273, 7.372, 11.143], [6.251, 1.048, 8.604], [8.091, 9.01, 7.91], [4.762, 4.798, 12.742], [3.432, 8.661, 8.482], [2.156, 0.887, 10.685], [1.004, 2.73, 12.201], [0.709, 1.144, 8.478], [8.298, 3.504, 10.576], [4.889, 4.062, 7.61], [9.365, 6.061, 11.314], [2.571, 5.163, 8.311], [4.986, 8.916, 6.082], [1.894, 8.765, 11.958], [1.542, 0.134, 9.41], [9.864, 9.512, 12.452], [0.806, 8.001, 5.59], [0.138, 6.085, 7.255], [6.625, 2.439, 6.459], [5.191, 10.4, 13.657], [7.765, 1.023, 10.89], [7.152, 9.153, 12.572], [2.508, 4.53, 14.102], [9.079, 5.684, 9.765], [3.196, 7.887, 11.576], [2.778, 10.134, 8.475], [0.377, 8.81, 11.389], [1.266, 2.675, 8.365], [3.678, 4.028, 8.676], [6.469, 0.862, 6.979], [2.882, 6.457, 12.28], [5.608, 9.569, 12.316], [6.084, 2.85, 11.687], [7.447, 4.266, 8.24], [7.717, 10.283, 6.923], [4.834, 8.659, 7.688], [3.55, 8.438, 5.395], [6.792, 0.205, 9.903], [1.484, 5.181, 7.085], [7.299, 7.582, 7.673], [3.621, 2.501, 12.085], [7.711, 9.462, 9.409], [8.41, 2.5, 12.978], [5.354, 0.035, 6.054], [4.567, 8.341, 12.306], [2.321, 7.546, 6.018], [2.69, 9.219, 15.318], [6.71, 1.6, 15.196], [3.638, 4.358, 23.554], [6.084, 7.852, 23.601], [9.304, 4.746, 18.592], [6.403, 6.1, 21.789], [7.52, 0.852, 22.069], [1.927, 3.662, 17.064], [3.682, 6.097, 21.593], [3.804, 2.267, 15.591], [5.366, 8.593, 18.519], [8.937, 9.6, 21.592], [7.521, 4.351, 22.075], [8.891, 7.852, 23.55], [3.637, 0.853, 23.544], [2.272, 7.849, 22.071], [6.079, 0.847, 23.594], [3.558, 0.45, 14.734], [7.575, 1.12, 19.984], [1.003, 7.611, 15.37], [0.764, 9.516, 18.637], [0.241, 7.551, 19.214], [8.885, 0.854, 23.546], [8.208, 7.876, 17.637], [2.135, 6.343, 18.852], [10.185, 6.1, 23.178], [7.63, 7.857, 20.014], [2.272, 4.351, 22.075], [4.937, 9.598, 23.173], [6.402, 2.602, 21.787], [1.157, 9.6, 21.791], [5.504, 1.948, 16.72], [2.081, 4.468, 19.774], [6.082, 4.347, 23.605], [4.166, 2.795, 18.395], [8.931, 2.605, 21.593], [4.934, 6.098, 23.181], [2.269, 0.852, 22.073], [3.682, 2.608, 21.594], [8.988, 6.649, 19.214], [7.523, 7.85, 22.074], [2.066, 2.711, 18.774], [1.153, 6.099, 21.784], [4.039, 6.277, 14.916], [7.245, 5.915, 16.928], [7.226, 0.088, 17.258], [8.646, 2.843, 19.309], [8.889, 4.358, 23.551], [3.685, 9.598, 21.588], [1.152, 2.6, 21.784], [2.129, 0.544, 19.422], [0.693, 9.607, 16.655], [0.012, 2.494, 18.462], [10.464, 2.725, 15.062], [8.628, 1.895, 14.773], [9.448, 10.03, 18.894], [10.184, 9.599, 23.18], [5.666, 2.463, 19.752], [0.834, 7.848, 23.601], [0.828, 0.852, 23.602], [4.934, 2.6, 23.18], [6.877, 2.608, 18.128], [0.832, 4.348, 23.601], [7.231, 4.063, 20.065], [3.641, 7.851, 23.543], [3.898, 9.489, 19.431], [10.183, 2.601, 23.178], [0.606, 4.032, 13.616], [5.141, 0.586, 19.578], [7.461, 9.708, 18.977], [6.408, 9.599, 21.781], [8.931, 6.102, 21.592], [7.983, 6.306, 12.172], [4.267, 7.901, 16.751], [0.044, 5.422, 15.196], [7.954, 6.474, 13.536], [1.465, 8.844, 15.822], [10.385, 4.068, 16.84], [4.815, 10.492, 16.356], [8.541, 7.636, 14.059], [6.631, 9.954, 15.54], [0.818, 6.089, 17.238], [7.36, 5.54, 14.341], [3.611, 4.476, 16.072], [0.622, 6.437, 15.915], [2.774, 8.694, 17.867], [2.617, 7.896, 20.057], [5.663, 4.045, 15.987], [8.31, 3.674, 15.956], [7.257, 7.292, 16.846], [8.515, 10.275, 14.518], [3.615, 6.076, 17.555]]}, "structure_after_r2SCAN": {"cell_angstrom": [10.5, 10.5, 29.0], "elements": "Si Si O O Si O O Si O Si Si Si O O O O Si Si O O O O Si O O O O O Si O Si O O O O O Si O Si O Si O O O O O O O O O Si O Si Si Si Si O Si O O O O O Si Si O O O O O O Si O O O O O O Hf O O O O O Hf O O Hf O Hf O O Hf O O O Hf Hf O Hf Hf O O Hf O O O O Hf Hf O Hf Hf Hf O O O O Hf O O O O O O O Hf O Hf Hf O O Hf O O O O Hf Hf Hf O Hf O O O Sc O B B Sc O O Sc O O Sc B O O O O B O O", "tags": "10011110111001011101001010100101101010011100011111101000111000010011101011221221211222222111112112122221121222212121111222111111212221212121112211111111111111111111", "positions_angstrom": [[7.08, 4.906, 15.572], [10.06, 7.42, 6.494], [2.42, 7.739, 7.632], [3.491, 8.003, 9.965], [8.609, 9.193, 13.377], [10.33, 3.445, 9.064], [6.252, 8.15, 15.837], [6.4, 3.985, 7.04], [5.559, 10.238, 10.781], [2.183, 1.831, 11.993], [7.673, 2.508, 11.543], [7.18, 6.887, 6.188], [9.618, 8.591, 7.546], [1.93, 0.959, 13.312], [2.889, 2.609, 8.556], [0.503, 9.559, 9.956], [3.574, 5.676, 13.45], [8.854, 4.192, 9.216], [6.654, 5.325, 6.098], [9.99, 5.091, 12.25], [2.307, 5.9, 5.837], [6.117, 7.909, 5.457], [4.702, 3.58, 11.664], [0.992, 3.598, 7.03], [4.278, 4.135, 10.182], [8.722, 7.001, 5.628], [10.424, 7.334, 11.108], [6.251, 1.048, 8.604], [8.091, 9.01, 7.91], [4.734, 4.796, 12.726], [3.432, 8.661, 8.482], [2.178, 0.921, 10.668], [1.158, 3.041, 11.923], [0.709, 1.144, 8.478], [8.267, 3.567, 10.561], [4.889, 4.062, 7.61], [9.346, 6.146, 11.241], [2.571, 5.163, 8.311], [4.986, 8.916, 6.082], [1.941, 8.828, 11.959], [1.553, 0.148, 9.412], [9.849, 9.496, 12.401], [0.806, 8.001, 5.59], [0.138, 6.085, 7.255], [6.625, 2.439, 6.459], [5.043, 10.55, 13.482], [7.794, 1.056, 10.848], [7.101, 9.309, 12.732], [2.466, 4.62, 14.062], [9.087, 5.729, 9.697], [3.218, 7.913, 11.562], [2.778, 10.134, 8.475], [0.42, 8.811, 11.385], [1.266, 2.675, 8.365], [3.678, 4.028, 8.676], [6.469, 0.862, 6.979], [2.882, 6.474, 12.211], [5.576, 9.619, 12.273], [6.128, 2.859, 11.742], [7.447, 4.266, 8.24], [7.717, 10.283, 6.923], [4.834, 8.659, 7.688], [3.55, 8.438, 5.395], [6.826, 0.218, 9.885], [1.484, 5.181, 7.085], [7.299, 7.582, 7.673], [3.698, 2.411, 12.151], [7.738, 9.466, 9.41], [8.533, 2.485, 12.91], [5.354, 0.035, 6.054], [4.612, 8.333, 12.276], [2.321, 7.546, 6.018], [2.618, 9.395, 15.079], [6.655, 1.754, 14.918], [3.506, 4.662, 23.287], [5.951, 8.156, 23.334], [9.235, 4.991, 18.375], [6.271, 6.404, 21.522], [7.388, 1.156, 21.802], [1.821, 3.822, 16.87], [3.55, 6.401, 21.326], [3.754, 2.416, 15.484], [5.292, 8.855, 18.32], [8.804, 9.904, 21.325], [7.388, 4.655, 21.808], [8.758, 8.157, 23.283], [3.504, 1.157, 23.277], [2.139, 8.153, 21.804], [5.946, 1.152, 23.327], [3.442, 0.664, 14.556], [7.466, 1.361, 19.733], [0.923, 7.793, 15.123], [0.685, 9.719, 18.39], [0.097, 7.767, 18.929], [8.752, 1.158, 23.279], [8.116, 8.105, 17.381], [2.05, 6.614, 18.655], [10.052, 6.404, 22.911], [7.536, 8.157, 19.758], [2.139, 4.656, 21.808], [4.804, 9.902, 22.906], [6.27, 2.906, 21.52], [1.024, 9.905, 21.524], [5.516, 2.053, 16.508], [1.955, 4.74, 19.557], [5.95, 4.651, 23.338], [4.064, 3.206, 18.139], [8.798, 2.91, 21.326], [4.801, 6.403, 22.914], [2.136, 1.156, 21.807], [3.549, 2.912, 21.328], [8.851, 6.879, 18.977], [7.391, 8.154, 21.808], [1.965, 2.954, 18.595], [1.02, 6.404, 21.517], [4.019, 6.39, 14.83], [7.218, 6.106, 16.672], [7.08, 0.367, 16.987], [8.546, 3.097, 19.092], [8.756, 4.662, 23.284], [3.552, 9.902, 21.322], [1.019, 2.905, 21.517], [2.031, 0.803, 19.138], [0.633, 9.793, 16.41], [-0.088, 2.739, 18.297], [10.451, 2.853, 14.95], [8.638, 1.962, 14.741], [9.373, 10.289, 18.581], [10.051, 9.904, 22.913], [5.536, 2.824, 19.47], [0.701, 8.152, 23.334], [0.695, 1.156, 23.336], [4.801, 2.905, 22.913], [6.794, 2.868, 17.905], [0.699, 4.652, 23.334], [7.126, 4.374, 19.798], [3.508, 8.155, 23.276], [3.806, 9.783, 19.152], [10.05, 2.905, 22.911], [0.584, 4.107, 13.501], [4.981, 0.948, 19.202], [7.403, 9.974, 18.712], [6.275, 9.903, 21.514], [8.798, 6.406, 21.326], [7.971, 6.59, 12.022], [4.2, 8.042, 16.544], [0.02, 5.575, 14.992], [7.944, 6.597, 13.404], [1.397, 9.024, 15.572], [10.32, 4.288, 16.668], [4.73, 10.615, 16.112], [8.538, 7.695, 14.039], [6.506, 10.106, 15.241], [0.834, 6.289, 17.004], [7.34, 5.598, 14.108], [3.595, 4.584, 16.065], [0.593, 6.611, 15.684], [2.709, 8.878, 17.601], [2.406, 8.264, 19.792], [5.646, 4.175, 15.798], [8.284, 3.812, 15.811], [7.197, 7.487, 16.584], [8.574, 10.359, 14.521], [3.582, 6.269, 17.453]]}, "run_times": ["melt and quench of 2 cells with the learned potential PET-MAD, 64 runs (164 atoms): 2,344 to 6,112 s each on 4 vCPUs (AMD EPYC, Intel Xeon).", "r²SCAN relaxation, 128 runs (164 atoms): 100 to 1,274 s each on 16 vCPUs (AMD EPYC, Intel Xeon).", "HSE06 single point, 4 runs (164 atoms): 484 to 896 s each on 16 vCPUs (AMD EPYC, Intel Xeon)."]}